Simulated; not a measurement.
{"formula": "ScPd4CuGa2", "space_group": "P4/mmm", "property": "relaxed structure and formation energy", "method": {"name": "r²SCAN", "program": "dft", "known_error": "On alloys and other crystals with few anions or none in our tests, it missed measured formation enthalpies by 0.05 eV per atom and volumes by 1.5% on average. Its competing phases and elements may have used any of our builds. Put on one zero, their energies agreed within 0.13 meV per atom in nine of ten, but about one magnetic run in fifty ended in another state."}, "notes": ["The hull is built from a list of measured and predicted phases of these elements, in the same method. Most of those were relaxed by a learned potential and then loosely by DFT, which in a few left the potential's cell as it was.", "In our tests the cohesive energies of 22 transition metals missed by 0.4 eV per atom on average, and a compound carries its elements' errors in proportion.", "The states at the Fermi level are averaged over about 0.1 eV.", "A label such as Ga1 counts that element's sites, in the structure's order.", "The formation energy is relative to hcp Sc (ferromagnetic in r²SCAN, unlike the real metal; the moments lower that metal by about 40 meV per Sc atom), fcc Pd (ferromagnetic in r²SCAN, unlike the real metal; the moments lower that metal by about 10 meV per Pd atom), fcc Cu and α-Ga.", "Our list of phases has no other structure of this formula, so none was compared."], "structure": {"cell": {"a": 4.382, "c": 6.163}, "sites": [["Sc", "1a", 0, 0, 0], ["Pd", "4i", 0, 0.5, 0.2605], ["Cu", "1d", 0.5, 0.5, 0.5], ["Ga", "1b", 0, 0, 0.5], ["Ga", "1c", 0.5, 0.5, 0]], "relaxed_in": "r²SCAN", "before_relaxation": {"source": "a calculated one from the Open Quantum Materials Database", "space_group": "P4/mmm", "cell": {"a": 4.417, "c": 6.253}, "sites": [["Sc", "1a", 0, 0, 0], ["Pd", "4i", 0, 0.5, 0.2595], ["Cu", "1d", 0.5, 0.5, 0.5], ["Ga", "1b", 0, 0, 0.5], ["Ga", "1c", 0.5, 0.5, 0]]}}, "values": {"formation_energy_eV_per_atom": -0.658, "energy_above_hull_meV_per_atom": 44, "cohesive_energy_eV_per_atom": 4.41, "band_gap_eV": 0.0, "states_at_fermi_level_per_eV_per_atom": 0.46, "unenhanced_sommerfeld_coefficient_mJ_per_K2_per_mol_of_atoms": 1.08, "density_g_per_cm3": 9.45, "volume_Å3_per_atom": 14.79, "magnetic_order": "none", "dimensions_of_bonding": 3, "is_polar": false, "nearest_neighbours_Å": {"Pd–Cu": 2.64, "Pd–Ga": 2.64, "Sc–Pd": 2.72}, "neighbours": {"Sc": "8 Pd at 2.72 Å and 6 Ga (2 at 3.08 and 4 at 3.10 Å)", "Pd": "2 Cu at 2.64 Å, 4 Ga (2 at 2.64 and 2 at 2.72 Å), 2 Sc at 2.72 Å and 5 Pd (1 at 2.95 and 4 at 3.10 Å)", "Cu": "8 Pd at 2.64 Å and 6 Ga (2 at 3.08 and 4 at 3.10 Å)", "Ga1": "8 Pd at 2.64 Å, 2 Sc at 3.08 Å and 4 Cu at 3.10 Å", "Ga2": "8 Pd at 2.72 Å, 2 Cu at 3.08 Å and 4 Sc at 3.10 Å"}, "lowest_mixture_of_other_formulas": [{"formula": "PdGa", "space_group": "P2_13", "share_of_atoms": 0.333, "formation_energy_eV_per_atom": -0.656, "structure_is_from": "the Materials Project"}, {"formula": "Sc2Pd5Cu", "space_group": "Pbam", "share_of_atoms": 0.333, "formation_energy_eV_per_atom": -0.832, "structure_is_by_analogy": true}, {"formula": "ScPd3Ga2", "space_group": "P6_3/mmc", "share_of_atoms": 0.25, "formation_energy_eV_per_atom": -0.824, "structure_is_by_analogy": true}, {"formula": "Cu", "share_of_atoms": 0.083}], "energy_above_that_mixture_meV_per_atom": 44}, "notes_on_the_results": {"notes": ["DFT reaches this structure both by itself and after a learned potential has taken the relaxation's first steps. No distortion of lower symmetry was looked for, except any that an order of spins or orbitals brings, so the crystal may be unstable against one.", "No lower state came from starting with parallel spins."]}, "run_times": {"relaxation_and_ground_state": ["The learned potential PET-MAD, first guess at the structure, which DFT may not use (8 atoms): 11 s on 4 vCPUs (AMD EPYC).", "r²SCAN single point, 6 runs (8 atoms): from 8 s (256 k-points, light settings) to 13 s (720 k-points) on 4 vCPUs (AMD EPYC), summing to 64 s.", "r²SCAN relaxation, 3 runs (8 atoms): from 9 s (108 k-points, 5 steps) to 25 s (384 k-points, 12 steps) on 4 vCPUs (AMD EPYC), summing to 52 s.", "r²SCAN relaxation (8 atoms, 720 k-points, 5 steps): 11 s on 16 vCPUs (AMD EPYC).", "r²SCAN single point with band energies (8 atoms, 392 k-points, bands at 186 k-points): 16 s on 4 vCPUs (AMD EPYC).", "Together these used 12 vCPU-minutes."]}}